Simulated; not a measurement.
{"formula": "GaAl7N8", "space_group": "Cm", "property": "Seebeck coefficient against doping and temperature", "of": {"carriers": "holes"}, "method": {"name": "Boltzmann equation at a constant relaxation time, on HSE06's bands with spin–orbit coupling, as our own script fitted them to its levels and r²SCAN's", "program": "The DFT code and BoltzTraP2 26.3.1"}, "notes": ["BoltzTraP2 interpolated the bands from 215 k-points that symmetry leaves distinct, and misses further points near the edges by about 2 meV.", "Each mass is that of one parabolic band with as many holes and the same conductivity or Seebeck coefficient.", "The values without an axis are for grains of all orientations side by side. In so low a symmetry the axes are the conductivity's principal ones, which are found anew at each doping and temperature.", "While one sign of carrier conducts, the coefficient depends on how the relaxation time changes with energy, and not on its length. The second set of values has scattering in proportion to the density of states, which in doped crystals missed measurements by more, nearly always falling short, and sometimes had the wrong sign.", "Doping only moves the Fermi level in the static crystal's bands, which is crude at 10²¹ per cm³. Phonon drag and polarons are left out, and whether the crystal can be so doped or so heated isn't calculated.", "The remaining notes are on the crystal's structure and ground state.", "The gap in r²SCAN is typically 20 to 30% too narrow, by our tests."], "caution": "Some of these results are doubtful; see the notes after them.", "values": {"net_doping_per_cm3": [1e+18, 1e+19, 1e+20, 1e+21], "seebeck_coefficient_microvolt_per_K": {"300 K": [543, 347, 164, 73], "600 K": [664, 467, 277, 142], "900 K": [751, 553, 359, 193]}, "seebeck_coefficient_with_scattering_by_density_of_states_microvolt_per_K": {"300 K": [486, 290, 111, -7], "600 K": [579, 382, 189, 42], "900 K": [647, 449, 254, 90]}, "seebeck_coefficient_by_axis_microvolt_per_K": {"best conducting": {"300 K": [534, 337, 153, 50], "600 K": [638, 440, 249, 110], "900 K": [716, 518, 324, 161]}, "second": {"300 K": [579, 382, 199, 107], "600 K": [727, 529, 338, 185], "900 K": [808, 610, 414, 232]}, "third": {"300 K": [577, 380, 198, 108], "600 K": [722, 524, 333, 178], "900 K": [799, 601, 405, 222]}}, "conductivity_over_relaxation_time_1e18_per_ohm_m_s": {"300 K": [0.028, 0.28, 2.5, 16], "600 K": [0.021, 0.21, 2.0, 15], "900 K": [0.017, 0.17, 1.6, 14]}, "conductivity_over_relaxation_time_by_axis_1e18_per_ohm_m_s": {"best conducting": {"300 K": [0.066, 0.65, 5.8, 28], "600 K": [0.043, 0.43, 4.0, 25], "900 K": [0.03, 0.3, 2.9, 22]}, "second": {"300 K": [0.0087, 0.087, 0.89, 9.9], "600 K": [0.0096, 0.096, 0.97, 11], "900 K": [0.01, 0.1, 1.0, 11]}, "third": {"300 K": [0.0085, 0.085, 0.87, 9.5], "600 K": [0.0092, 0.092, 0.93, 10], "900 K": [0.0096, 0.096, 0.97, 9.9]}}, "fermi_level_below_the_valence_band_top_eV": {"300 K": [-0.1, -0.04, 0.03, 0.17], "600 K": [-0.27, -0.15, -0.02, 0.14], "900 K": [-0.47, -0.29, -0.11, 0.1]}, "conductivity_mass_in_electron_masses": {"300 K": [1.0, 1.0, 1.1, 1.8], "600 K": [1.4, 1.4, 1.4, 1.8], "900 K": [1.7, 1.7, 1.7, 2.0]}, "seebeck_mass_in_electron_masses": {"300 K": [1.5, 1.5, 1.5, 2.5], "600 K": [1.9, 1.9, 2.0, 2.8], "900 K": [2.5, 2.5, 2.5, 3.0]}, "highest_power_factor_over_relaxation_time_1e10_W_per_m_K2_s": {"300 K": 8.5, "600 K": 31, "900 K": 53}, "doping_at_that_power_factor_per_cm3": {"300 K": 1e+21, "600 K": 1e+21, "900 K": 1e+21}, "seebeck_coefficient_at_that_power_factor_microvolt_per_K": {"300 K": 73, "600 K": 142, "900 K": 193}, "with_a_coefficient_of_at_least_100_microvolt_per_K": {"highest_power_factor_over_relaxation_time_1e10_W_per_m_K2_s": {"300 K": 6.8}, "doping_at_that_power_factor_per_cm3": {"300 K": 1e+20}, "seebeck_coefficient_at_that_power_factor_microvolt_per_K": {"300 K": 146}}, "gap_of_these_bands_eV": 5.23}, "structure": {"cell": {"a": 10.018, "b": 6.231, "c": 7.364, "beta": 132.88}, "sites": [["Ga", "2a", 0, 0, 0], ["Al", "2a", 0.0854, 0, 0.6667], ["Al", "2a", 0.5012, 0, 0.0005], ["Al", "2a", 0.5827, 0, 0.666], ["Al", "4b", 0.2511, 0.2502, 0.5007], ["Al", "4b", 0.3348, 0.2494, 0.1681], ["N", "2a", 0.3109, 0, 0.0007], ["N", "2a", 0.3929, 0, 0.6667], ["N", "2a", 0.8053, 0, 1], ["N", "2a", 0.8928, 0, 0.6602], ["N", "4b", 0.0613, 0.2506, 0.5007], ["N", "4b", 0.1471, 0.2547, 0.1709]], "relaxed_in": "r²SCAN", "starting_structure": "an ordered model of a disordered alloy, made by putting other elements into a structure from the Materials Project or the Crystallography Open Database and relaxing it with the learned potential PET-OMat"}, "ground_state": {"method": "r²SCAN", "program": "dft", "energy_above_hull_meV_per_atom": 3, "magnetic_order": "none"}, "notes_on_the_results": {"notes": ["The bands are r²SCAN's, corrected by a fit to HSE06's own levels at 58 k-points. Near the edges the fit misses a point that is left out of it by about 1 meV, on average.", "The bands have a gap of 5.23 eV, against a gap of 4.47 eV in r²SCAN with spin–orbit coupling.", "Within 0.3 eV of their top, the valence bands have maxima at Γ (one valley), at Γ (one valley, 0.15 eV lower) and at Γ (one valley, 0.17 eV lower).", "The highest power factor is sought among the dopings of 10¹⁷ to 10²¹ per cm³ that give the coefficient the carriers' own sign, and leave the Fermi level within 0.5 eV of the gap. At 300, 600 and 900 K it is still rising at one of those limits. At 300 K its coefficient is under 100 μV/K in size, so the carriers' own conduction of heat would leave a poor thermoelectric."], "on_the_method": {"known_error": "In our only tests with gaps over 1 eV in r²SCAN, on three oxides and TiCoSb, whose gaps reach 2.2 eV, it fell short of all 14 measured coefficients, typically by a third."}}, "run_times": {"this_property": ["r²SCAN+SOC single point with band energies, 5 runs (16 atoms, 63 k-points): from 10 s (bands at 10 k-points) to 26 s (bands at 109 k-points) on 16 vCPUs (AMD EPYC), summing to 81 s.", "Gaussian-process model of a hybrid's correction to the bands, 3 runs: 2 to 3 s each on 4 vCPUs (AMD EPYC), summing to 8 s.", "HSE06+SOC single point with band energies, 2 runs (16 atoms, 3×3×3 k-mesh, light settings): 2.4 min (bands at 20 k-points) and 3.2 min (bands at 28 k-points) on 16 vCPUs (AMD EPYC).", "BoltzTraP2, band interpolation and Boltzmann transport (16 atoms, 22 bands, 215 irreducible k-points): 14 s on 4 vCPUs (AMD EPYC).", "BoltzTraP2, band interpolation and search for valleys (16 atoms, 22 bands, 215 irreducible k-points): 6 s on 4 vCPUs (AMD EPYC).", "Together these used 1.9 vCPU-hours."]}}